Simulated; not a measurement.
{"formula": "Y4FePd", "space_group": "C2/c", "property": "a calculation that gave no result", "of": {"calculation": "a calculation of field gradients", "settings": {"element": "Pd", "spin_orbit": false}}, "method": {"name": "a calculation of field gradients, for the crystal as relaxed in r²SCAN", "program": "dft"}, "notes": ["The remaining notes are on the crystal's structure and ground state.", "r²SCAN puts the magnetic metals Cr, Fe and Co too low in energy beside many of their compounds, so one that has been made can seem unstable, most of all where that element is among its competing phases.", "r²SCAN can give a metal moments that are too large, or that the real one lacks, and can choose the wrong order."], "structure": {"cell": {"a": 9.03, "b": 13.187, "c": 6.288, "beta": 123.41}, "sites": [["Y", "8f", 0.126, 0.1756, 0.1014], ["Y", "8f", 0.203, 0.437, 0.2717], ["Fe", "4e", 0, 1, 0.25], ["Pd", "4e", 0, 0.6368, 0.25]], "relaxed_in": "r²SCAN", "starting_structure": "a calculated one from the Alexandria database"}, "ground_state": {"method": "r²SCAN", "program": "dft", "energy_above_hull_meV_per_atom": 118, "magnetic_order": "antiferromagnetic"}, "notes_on_the_results": {"notes": ["The electrons settled in another state when they were calculated again."]}, "run_times": {"this_calculation": ["r²SCAN single point with electric field gradients, 5 runs (24 atoms, spin-polarised): from 2.8 min (144 k-points) to 11 min (320 k-points) on 16 vCPUs (AMD EPYC), summing to 34 min."]}}